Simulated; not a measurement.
{"formula": "Ca3VN3", "space_group": "Cmcm", "property": "shifts of the vibrations at Γ with pressure", "method": {"name": "harmonic modes at Γ, from force constants by perturbation theory in r²SCAN, in cells with 2% less and more volume, with the shape and atoms relaxed", "program": "The DFT code, with our own scripts for the modes and their slopes", "known_error": "In our tests on 14 insulators without moments, half of 62 measured slopes, all under 10 cm⁻¹ per GPa, were met within 0.4, and nine in ten within 1.1."}, "notes": ["A Grüneisen parameter is −d ln ν/d ln V, and a slope is that times the frequency over the bulk modulus, both at zero pressure and 0 K.", "In our tests, two codes' Grüneisen parameters differed by up to 0.15 for lines above 170 cm⁻¹, and mostly by up to 0.4 for those from 90 to 150, and none under 90 was compared. For a line near 90 cm⁻¹ that pressure softens fast, they were −5.9 and −4.4.", "Polar modes are taken at their transverse frequencies."], "structure": {"cell": {"a": 8.49, "b": 10.329, "c": 5.053}, "sites": [["Ca", "4c", 0, 0.1083, 0.25], ["Ca", "8g", 0.2138, 0.3848, 0.25], ["V", "4c", 0, 0.6973, 0.25], ["N", "4c", 0, 0.8728, 0.25], ["N", "8g", 0.1928, 0.6241, 0.25]], "relaxed_in": "r²SCAN", "starting_structure": "a measured one from the Crystallography Open Database"}, "values": {"highest_mode_slope_cm-1_per_GPa": 5.6, "highest_mode_gruneisen_parameter": 0.68, "least_gruneisen_parameter_of_modes_from_50_cm-1": 0.09, "modes": [{"frequency_cm-1": 62, "symmetry": "B1g", "allowed_in": "Raman", "gruneisen_parameter": 8.3, "slope_cm-1_per_GPa": 5.5, "kinetic_energy_and_motion": "Ca 82%"}, {"frequency_cm-1": 138, "symmetry": "B3u", "allowed_in": "infrared", "gruneisen_parameter": 3.2, "slope_cm-1_per_GPa": 4.7, "kinetic_energy_and_motion": "Ca 85%"}, {"frequency_cm-1": 171, "symmetry": "Ag", "allowed_in": "Raman", "gruneisen_parameter": 0.09, "slope_cm-1_per_GPa": 0.2, "kinetic_energy_and_motion": "Ca 56%, V 29%"}, {"frequency_cm-1": 172, "symmetry": "B1g", "allowed_in": "Raman", "gruneisen_parameter": 0.89, "slope_cm-1_per_GPa": 1.6, "kinetic_energy_and_motion": "Ca 80%"}, {"frequency_cm-1": 174, "symmetry": "B3g", "allowed_in": "Raman", "gruneisen_parameter": 0.67, "slope_cm-1_per_GPa": 1.2, "kinetic_energy_and_motion": "V 61%, Ca 38%"}, {"frequency_cm-1": 180, "symmetry": "B2g", "allowed_in": "Raman", "gruneisen_parameter": 1.22, "slope_cm-1_per_GPa": 2.3, "kinetic_energy_and_motion": "Ca 93%"}, {"frequency_cm-1": 193, "symmetry": "B1u", "allowed_in": "infrared", "gruneisen_parameter": 0.59, "slope_cm-1_per_GPa": 1.2, "kinetic_energy_and_motion": "Ca 89%"}, {"frequency_cm-1": 195, "symmetry": "B1g", "allowed_in": "Raman", "gruneisen_parameter": 2.57, "slope_cm-1_per_GPa": 5.3, "kinetic_energy_and_motion": "N 40%, Ca 33%, V 26%"}, {"frequency_cm-1": 197, "symmetry": "B3g", "allowed_in": "Raman", "gruneisen_parameter": 0.49, "slope_cm-1_per_GPa": 1.0, "kinetic_energy_and_motion": "Ca 78%"}, {"frequency_cm-1": 202, "symmetry": "B2u", "allowed_in": "infrared", "gruneisen_parameter": 1.48, "slope_cm-1_per_GPa": 3.2, "kinetic_energy_and_motion": "Ca 99%"}, {"frequency_cm-1": 205, "symmetry": "Ag", "allowed_in": "Raman", "gruneisen_parameter": 1.37, "slope_cm-1_per_GPa": 3.0, "kinetic_energy_and_motion": "Ca 76%, V 18%"}, {"frequency_cm-1": 214, "symmetry": "B3u", "allowed_in": "infrared", "gruneisen_parameter": 2.12, "slope_cm-1_per_GPa": 4.8, "kinetic_energy_and_motion": "Ca 63%, N 29%"}, {"frequency_cm-1": 216, "symmetry": "Au", "allowed_in": "neither Raman nor infrared", "gruneisen_parameter": 1.21, "slope_cm-1_per_GPa": 2.8, "kinetic_energy_and_motion": "Ca 97%"}, {"frequency_cm-1": 219, "symmetry": "B1g", "allowed_in": "Raman", "gruneisen_parameter": 0.36, "slope_cm-1_per_GPa": 0.8, "kinetic_energy_and_motion": "Ca 74%, V 16%"}, {"frequency_cm-1": 221, "symmetry": "B2u", "allowed_in": "infrared", "gruneisen_parameter": 1.81, "slope_cm-1_per_GPa": 4.2, "kinetic_energy_and_motion": "Ca 50%, V 27%, N 23%"}, {"frequency_cm-1": 239, "symmetry": "Ag", "allowed_in": "Raman", "gruneisen_parameter": 2.42, "slope_cm-1_per_GPa": 6.1, "kinetic_energy_and_motion": "Ca 62%, N 23%, V 15%"}, {"frequency_cm-1": 243, "symmetry": "B1u", "allowed_in": "infrared", "gruneisen_parameter": 1.96, "slope_cm-1_per_GPa": 5.0, "kinetic_energy_and_motion": "V 61%, Ca 36%"}, {"frequency_cm-1": 257, "symmetry": "B1u", "allowed_in": "infrared", "gruneisen_parameter": 1.88, "slope_cm-1_per_GPa": 5.1, "kinetic_energy_and_motion": "N 80%; bends VN₃ groups"}, {"frequency_cm-1": 268, "symmetry": "B3g", "allowed_in": "Raman", "gruneisen_parameter": 2.58, "slope_cm-1_per_GPa": 7.3, "kinetic_energy_and_motion": "Ca 53%, N 37%"}, {"frequency_cm-1": 272, "symmetry": "B1u", "allowed_in": "infrared", "gruneisen_parameter": 2.07, "slope_cm-1_per_GPa": 6.0, "kinetic_energy_and_motion": "N 86%; turns VN₃ groups"}, {"frequency_cm-1": 274, "symmetry": "B3g", "allowed_in": "Raman", "gruneisen_parameter": 2.27, "slope_cm-1_per_GPa": 6.6, "kinetic_energy_and_motion": "N 70%, Ca 21%; turns VN₃ groups"}, {"frequency_cm-1": 287, "symmetry": "B3u", "allowed_in": "infrared", "gruneisen_parameter": 0.87, "slope_cm-1_per_GPa": 2.6, "kinetic_energy_and_motion": "Ca 76%, N 16%"}, {"frequency_cm-1": 288, "symmetry": "B2u", "allowed_in": "infrared", "gruneisen_parameter": 0.93, "slope_cm-1_per_GPa": 2.8, "kinetic_energy_and_motion": "Ca 93%"}, {"frequency_cm-1": 292, "symmetry": "B2g", "allowed_in": "Raman", "gruneisen_parameter": 2.16, "slope_cm-1_per_GPa": 6.7, "kinetic_energy_and_motion": "N 93%; turns VN₃ groups"}, {"frequency_cm-1": 302, "symmetry": "Ag", "allowed_in": "Raman", "gruneisen_parameter": 1.02, "slope_cm-1_per_GPa": 3.3, "kinetic_energy_and_motion": "Ca 97%"}, {"frequency_cm-1": 306, "symmetry": "Au", "allowed_in": "neither Raman nor infrared", "gruneisen_parameter": 1.83, "slope_cm-1_per_GPa": 6.0, "kinetic_energy_and_motion": "N 97%; turns VN₃ groups"}, {"frequency_cm-1": 311, "symmetry": "B3u", "allowed_in": "infrared", "gruneisen_parameter": 1.54, "slope_cm-1_per_GPa": 5.1, "kinetic_energy_and_motion": "N 74%, Ca 17%; turns VN₃ groups"}, {"frequency_cm-1": 324, "symmetry": "B1g", "allowed_in": "Raman", "gruneisen_parameter": 1.5, "slope_cm-1_per_GPa": 5.2, "kinetic_energy_and_motion": "N 71%, Ca 27%; turns VN₃ groups"}, {"frequency_cm-1": 340, "symmetry": "B2u", "allowed_in": "infrared", "gruneisen_parameter": 0.54, "slope_cm-1_per_GPa": 2.0, "kinetic_energy_and_motion": "N 84%; bends VN₃ groups"}, {"frequency_cm-1": 368, "symmetry": "B3g", "allowed_in": "Raman", "gruneisen_parameter": 0.75, "slope_cm-1_per_GPa": 2.9, "kinetic_energy_and_motion": "N 80%; bends VN₃ groups"}, {"frequency_cm-1": 388, "symmetry": "Ag", "allowed_in": "Raman", "gruneisen_parameter": 0.51, "slope_cm-1_per_GPa": 2.1, "kinetic_energy_and_motion": "N 85%; bends VN₃ groups"}, {"frequency_cm-1": 458, "symmetry": "B1g", "allowed_in": "Raman", "gruneisen_parameter": 0.95, "slope_cm-1_per_GPa": 4.6, "kinetic_energy_and_motion": "N 95%; bends VN₃ groups"}, {"frequency_cm-1": 479, "symmetry": "B3u", "allowed_in": "infrared", "gruneisen_parameter": 0.73, "slope_cm-1_per_GPa": 3.7, "kinetic_energy_and_motion": "N 90%; bends VN₃ groups"}, {"frequency_cm-1": 708, "symmetry": "B1g", "allowed_in": "Raman", "gruneisen_parameter": 0.61, "slope_cm-1_per_GPa": 4.5, "kinetic_energy_and_motion": "N 62%, V 38%; stretches V–N antisymmetrically"}, {"frequency_cm-1": 714, "symmetry": "B2u", "allowed_in": "infrared", "gruneisen_parameter": 0.89, "slope_cm-1_per_GPa": 6.7, "kinetic_energy_and_motion": "N 68%, V 32%; stretches V–N antisymmetrically"}, {"frequency_cm-1": 723, "symmetry": "Ag", "allowed_in": "Raman", "gruneisen_parameter": 0.74, "slope_cm-1_per_GPa": 5.7, "kinetic_energy_and_motion": "N 70%, V 30%; stretches V–N antisymmetrically"}, {"frequency_cm-1": 740, "symmetry": "B3u", "allowed_in": "infrared", "gruneisen_parameter": 0.57, "slope_cm-1_per_GPa": 4.5, "kinetic_energy_and_motion": "N 67%, V 32%; stretches V–N antisymmetrically"}, {"frequency_cm-1": 776, "symmetry": "B2u", "allowed_in": "infrared", "gruneisen_parameter": 0.59, "slope_cm-1_per_GPa": 4.9, "kinetic_energy_and_motion": "N 99%; stretches V–N symmetrically"}, {"frequency_cm-1": 776, "symmetry": "Ag", "allowed_in": "Raman", "gruneisen_parameter": 0.68, "slope_cm-1_per_GPa": 5.6, "kinetic_energy_and_motion": "N 99%; stretches V–N symmetrically"}], "bulk_modulus_GPa": 94, "percent_change_of_axes_for_1_percent_of_volume": {"a": 0.31, "b": 0.35, "c": 0.34}}, "ground_state": {"method": "r²SCAN", "program": "dft", "energy_above_hull_meV_per_atom": 0, "magnetic_order": "none"}, "notes_on_the_results": {"notes": ["A separate calculation of its harmonic spectrum, by frozen waves, found no imaginary mode at its own wavevectors.", "The remaining notes are on the crystal's structure and ground state.", "At its size, the gap in r²SCAN is typically 20 to 40% too narrow, by our tests, and can be under half the real one."]}, "run_times": {"this_property": ["r²SCAN relaxation in a fixed cell, 6 runs (14 atoms, 192 k-points): from 11 s (2 steps) to 16 s (4 steps) on 16 vCPUs (AMD EPYC), summing to 77 s.", "r²SCAN DFPT Γ-point phonons with their ground state, 3 runs (14 atoms, 90 k-points): 27 to 33 s each on 16 vCPUs (AMD EPYC), summing to 89 s.", "Together these used 44 vCPU-minutes."]}}